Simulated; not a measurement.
{"film": "amorphous In–Ga–Zn oxide (In:Ga:Zn = 3:2:1)", "defect": "one H in an oxygen vacancy", "method": "Plane-wave PAW DFT in VASP 6.6.1, with the potentials In_d, Ga_d_GW, Zn, O and H, at 450 eV, in a periodic amorphous cell of about 72 metal atoms, made self-consistent at the one k-point (¼, ¼, ¼). Each run begins with a rough one in PBEsol, which in a charged cell gives a BRMIX warning, as it starts from neutral atoms. Every run is a single point at a structure that r²SCAN relaxed in our DFT code, in a cell that a learned potential had quenched. A defect's structure is a minimum from a search about one site. It needn't be the lowest there, nor its charge the stable one. The cell has one defect for about 100 O, and a uniform background cancels any charge. Its O are matched to the perfect film's by the least movement, which also names any vacant site, and a distance from the defect is from the nearest of that site and its H. r²SCAN and LAK are meta-GGAs, and HSE06 is a screened hybrid. A quadrupole coupling, as NMR sees it, is C_Q = eQV_zz/h, where V_zz is the largest principal value in size of the electric field gradient at the nucleus, with the atoms at rest and no spin. η is that tensor's asymmetry, from 0 to 1, and near 1 the sign of C_Q means little. Q is 2.85783 for ²H, −25.58 for ¹⁷O, 772 for ¹¹⁵In, 107 for ⁷¹Ga and 122 for ⁶⁷Zn, in mb (Pyykkö, Mol. Phys. 116, 1328, 2018), the last good to 8%. The cores are frozen, so their polarisation is left out. The atoms described are any H, any hydroxyl's O, the nearest metal to any H on metal and, where electrons are trapped, the nearby metal or pair of metals whose spheres gain most s electrons in r²SCAN. Beside an H, those must also match the metals that hold the electrons in our DFT code. If that leaves no O or no metal, the most changed one is added, which is that within 4 Å whose 1s level the defect moves most, up or down. In, Ga and Zn count as bonded to O within 2.65, 2.35 and 2.5 Å, and to H within 2.45, 2.2 and 2.25, and H to O within 1.3.", "film's_making": "The film is modelled by 8 cubic, periodic and stoichiometric cells of 174 atoms, with no surface and no hydrogen of their own. A learned potential cooled each from a melt, at 10 K/ps from 1,900 to 700 K, at no pressure. r²SCAN relaxed the cells to zero pressure, though a cube keeps a shear stress of about 1 GPa, and aged them: it put a vacancy (neutral, and +2) or a proton at each O, or a hydride beside each metal atom, relaxed, undid that and relaxed again, and kept any form that was over 0.04 eV lower with no O–O or metal–metal bond. A wider search can still find lower ones. A sputtered or ALD film isn't made so, and its structure may differ.", "known_errors": "Against PySCF's r²SCAN with all electrons in 11 small molecules, the gradients at In, Ga and Zn were on average 10 to 12% too small with the usual potentials, and 2 to 4% with semicore ones, which free the next s and p shells. With either they were about 4% too small at O, and 3% too large at H. In four cells of amorphous InGaZnO₄, semicore potentials raised In's by 10%, Ga's by 9% and Zn's by 4%. No value here is corrected for that. In five defects' cells with the usual potentials, a cutoff of 600 eV or four k-points moved an element's in r²SCAN by under 1% on average. No larger cell was tried, and no second code has repeated a film.", "lab_check": "Against seven measured couplings of Zn, Ga and O in crystalline oxides and hydroxides, r²SCAN's median miss was 20%, which misses our bar of 15%, LAK's 20% and HSE06's 18%. r²SCAN's were 20 to 26% too small at three Ga, 43% at the one Zn, and up to 17% too large at three O. With semicore potentials, which we tried afterwards, its median miss was 18%. We found none at In or H, or in a film.", "series": "Quadrupole couplings: single H atoms in oxygen vacancies in amorphous In–Ga–Zn oxide (In:Ga:Zn = 3:2:1)", "cell": {"name": "cell 5, site 109", "atoms_with_no_defect": "In36 Ga24 Zn12 O102", "side_Å": 12.98, "film's_density_g/cm³": 6.15}, "charge": "+1", "hydrogen_is": "H on metal", "metals_about_the_vacant_site_in_the_perfect_film": "InGa2Zn", "atoms_within_4_Å_of_the_defect_or_described_below,_by_their_numbers_in_this_cell,_xyz_in_Å": "the vacant site: 0.60 0.26 0.38; H 173: 0.00 0.00 0.00; Ga 39: -0.03 1.02 -1.27; In 7: -1.15 -1.06 1.28; O 146: 0.33 -0.35 2.75; Zn 61: 2.93 0.93 -0.25; Ga 41: 0.45 1.56 2.59; O 96: 1.55 1.95 -1.32; O 111: 0.01 2.64 1.22; O 165: -0.22 -0.17 -2.67; O 94: -2.09 0.71 1.88; O 123: -2.30 -1.82 -0.32; O 106: -1.16 2.48 -1.22; O 102: 2.69 -0.51 -1.88; In 26: -2.02 -1.27 -2.27; O 154: 2.25 -2.47 1.72; In 15: -2.12 2.61 0.94; Ga 36: 1.74 -1.51 3.18; O 74: 0.49 -2.78 -2.13; O 167: 3.32 2.43 1.01; O 151: -0.65 -3.06 1.67; O 88: 2.19 1.75 3.22; O 143: 4.14 -0.26 0.77; Ga 45: 1.42 -1.39 -3.06; In 18: 0.76 3.85 -0.48; Zn 60: 3.86 0.84 2.47; O 98: -2.90 0.65 -2.64; Ga 38: 3.79 -2.08 0.80", "nuclei": [{"nucleus": "²H of atom 173", "is": "an H on metal", "neighbours_(and_how_many_O_each_metal_has)": "Ga at 1.63 Å (3 O), In at 2.02 Å (5 O); nearest O at 2.68 and 2.79 Å", "C_Q_MHz": {"r²SCAN": 0.079, "LAK": 0.082, "HSE06": 0.081}, "η": {"r²SCAN": 0.12, "LAK": 0.12, "HSE06": 0.13}}, {"nucleus": "¹⁷O of atom 146", "is": "the most changed O within 4 Å", "neighbours_(and_how_many_O_each_metal_has)": "Ga at 1.88 Å (4 O), Ga at 1.92 Å (4 O), In at 2.21 Å (5 O), In at 2.38 Å (5 O)", "from_the_defect_Å": 2.46, "in_the_perfect_film": "Ga at 1.83 Å (4 O), Ga at 1.99 Å (6 O), In at 2.20 Å (5 O), In at 2.22 Å (6 O)", "moved_from_there_Å": 0.3, "in_the_perfect_film_in_r²SCAN": {"C_Q_MHz": -3.01, "η": 0.24}, "C_Q_MHz": {"r²SCAN": -2.95, "LAK": -2.83, "HSE06": -3.01}, "η": {"r²SCAN": 0.46, "LAK": 0.41, "HSE06": 0.47}}, {"nucleus": "⁷¹Ga of atom 39", "is": "the nearest metal to an H on metal", "neighbours": "O at 1.84, 1.84 and 1.85 Å; H at 1.63 Å; nearest metal In at 3.04 Å", "from_the_defect_Å": 1.63, "in_the_perfect_film": "O at 1.84, 1.84, 1.85 and 1.88 Å; nearest metal Zn at 2.81 Å", "moved_from_there_Å": 0.13, "in_the_perfect_film_in_r²SCAN": {"C_Q_MHz": 9.9, "η": 0.21}, "C_Q_MHz": {"r²SCAN": -11.2, "LAK": -11.2, "HSE06": -11.8}, "η": {"r²SCAN": 0.49, "LAK": 0.5, "HSE06": 0.52}}], "other_atoms_within_4_Å": {"columns": "the atom (and its neighbours), its distance from the defect in Å, C_Q in MHz in the perfect film in r²SCAN, the same here in r²SCAN, LAK and HSE06, and η here in r²SCAN", "rows": ["In 7 (5 O and 1 H, was 6 O) 2.02 219 251 249 267 0.75", "Zn 61 (5 O) 2.51 20.2 26.1 26.7 26.1 0.43", "Ga 41 (4 O, was 6 O) 2.57 -14.6 -19.9 -20.1 -20.9 0.45", "O 96 (In2GaZn) 2.58 2.31 1.70 1.54 1.90 0.23", "O 111 (In2Ga) 2.59 4.65 5.36 5.06 5.56 0.94", "O 165 (In2Ga2) 2.68 3.57 3.25 3.11 3.37 0.53", "O 94 (In2Ga, was In2Ga2) 2.90 2.37 1.88 1.66 2.06 0.41", "O 123 (In3) 2.95 4.94 5.09 4.66 5.41 0.80", "O 106 (In3Ga) 3.00 3.05 2.64 2.51 2.75 0.70", "O 102 (In2GaZn) 3.18 2.80 2.54 2.45 2.61 0.59", "In 26 (4 O) 3.29 262 287 283 303 0.35", "O 154 (Ga2Zn) 3.46 4.09 4.27 3.89 4.47 0.34", "In 15 (6 O) 3.49 -173 -177 -177 -186 0.92", "Ga 36 (4 O) 3.51 -7.5 4.0 4.0 4.3 0.31", "O 74 (In2Ga) 3.54 2.23 2.23 2.00 2.32 0.31", "O 167 (In2Zn2) 3.54 2.72 3.14 2.86 3.36 0.69", "O 151 (In3Zn) 3.55 -1.80 -2.00 -1.84 -2.14 0.39", "O 88 (In2GaZn) 3.57 -2.19 -2.27 -2.21 2.34 0.99", "O 143 (InGaZn2) 3.60 2.50 1.98 1.85 2.12 0.81", "Ga 45 (6 O) 3.65 16.0 15.1 15.3 15.6 0.73", "In 18 (6 O) 3.69 -81 -101 -100 -107 0.51", "Zn 60 (5 O) 3.92 -14.0 10.5 10.7 -11.0 0.96", "O 98 (In2Ga) 3.98 5.86 5.91 5.57 6.15 0.48", "Ga 38 (4 O) 3.98 12.3 13.2 13.2 13.7 0.69"]}, "run_times": ["r²SCAN ground state, with core levels and field gradients, in VASP, 2 runs (174 atoms): 596 to 662 s each on 16 vCPUs (Intel Xeon).", "LAK ground state, with core levels and field gradients, in VASP (174 atoms): 1,112 s on 16 vCPUs (AMD EPYC).", "HSE06 ground state, with core levels and field gradients, in VASP (174 atoms): 3,767 s on 16 vCPUs (AMD EPYC)."]}